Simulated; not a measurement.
{"property": "capture of carriers at a defect's level", "host": "zinc-blende InP", "formula": "InP", "space_group": "F-43m", "defect": "Cu on a site of In", "symbol": "Cu_In", "level": "(0/-1)", "series": ["Capture at the levels of Cu_In in zinc-blende InP", "Capture at the (0/-1) level of Cu_In in zinc-blende InP, alone and with a neighbouring defect", "Capture at the (0/-1) level of defects on a site of In in zinc-blende InP", "Capture at the (0/-1) level of Cu on a cation's site, in several hosts"], "method": "Every value is calculated by DFT, and not measured, in our plane-wave PAW DFT code. Each is under its method's name: the screened hybrid HSE06; DD-r²SCAN, which is r²SCAN with a share of 1/ε∞ = 0.103 of unscreened exact exchange; the middle-range hybrid HISS; or plain r²SCAN, whose gap is too narrow. The cell has 216 sites, on r²SCAN's lattice, with one mean-value k-point and smooth cutoffs centred on 360 eV (HSE06 and HISS) and 450 eV (DD-r²SCAN and r²SCAN). Each charge's start came from a search of many sites, shapes and spins in r²SCAN and HSE06. HSE06 relaxed those starts. To find two states that a downhill path joins, one charge's structure is then given the other charge and relaxed. Each method relaxed both states at those spins, and followed each along the line through the minima, with closed shells kept unpolarised. Lower electronic states were searched for at both minima's structures, and not at the other points. The points take a looser SCF tolerance than the default, which moved a test's energy by under 0.2 meV. Where the carrier leaves its orbital on the defect, the difference of the two curves is extended as a straight line. Levels have Kumagai and Oba's correction (Phys. Rev. B 89, 195205), and count from that method's own band edges. The ions beyond the cell are added, as a second vibration that a point charge displaces, to the relaxation energies, Huang–Rhys factors, light, barriers and cross-sections. Cross-sections follow Alkauskas, Yan and Van de Walle (Phys. Rev. B 90, 075202), on each method's anharmonic curves. All take HSE06's electron–phonon coupling with the bands within 26 meV of the edge, uncorrected for the cell's charge, and a point charge's Sommerfeld factor at HSE06's harmonic mean mass. That analysis is by our own code. There is no spin–orbit coupling, dispersion term, vibrational entropy or narrowing of the gap by vibrations.", "lab_check": {"result": "This kind missed most of the marks that were set before it was compared with measurements. Only its levels passed. The figures are HSE06's, mostly for Si, Ge and GaN, and no gate oxide or silicon nitride was checked.", "levels": "Passed in HSE06 and DD-r²SCAN, and missed in the other two. 55 of 57 were found, and missed by 0.13 eV on average (10% of the gap), and by up to 0.67. DD-r²SCAN's missed by 0.13, HISS's by 0.18 and r²SCAN's by 0.28. Differences within a host missed by 0.14 eV, which is 90% of their mean size, though those over 0.2 eV had the right sign in 93% of pairs. The only three in oxides (Ga₂O₃ and ZnO) were all about 0.4 eV too shallow (34 to 71% of their depth). HSE06's gaps of GaN and AlN are 8% too narrow, and the other hybrids' 5 to 16% too wide. Oxides' gaps may be further off.", "relaxation_energies": "Missed. 20 were too large by 0.17 eV on average (53% of the measured mean), as an offset and not a factor, and the other hybrids' were larger still. In GaN about 0.07 eV of that comes from how the measured ones are defined. Changes within a host were good to 28%, and those over 0.1 eV had the right sign in 96% of pairs. Ten phonon energies were 37% too low, largely as they leave out the ions beyond the cell.", "light": "Missed. All 16 energies were too low, by 0.45 eV on average (17%; DD-r²SCAN's missed by 12% and HISS's by 11%) and by up to 1.3 in ZnO, though changes over 0.2 eV within a host all had the right sign. Ten widths in GaN were within 11% on average, but their order was unreliable.", "cross_sections": "Missed badly. 30 of 44 got a value. The 16 that release under three times their relaxation energy were off by a median factor of 10, and by up to 10⁵. The other 14 were off by a median factor of about 6,000, and by up to 10¹⁰ or more, nearly all too low, as were all 7 at attractive centres.", "barriers": "Missed. The cross-sections' own had a value for only 11, which missed by 0.02 eV on average, or as much as their size. Of the 16 classical barriers on the curves, 8 were under 0.1 eV, and the rest were 0.12 to 2.3 eV. So a high barrier or a small cross-section here doesn't show that the real capture is slow."}, "known_error": "A random sample, of 69 levels of 25 defects, was repeated in HSE06 in a cell about twice as large, at one k-point. In gaps over 2 eV the levels moved by 0.3% of the gap on average, the relaxation energies by 1.5% of their mean and the barriers by 5% of theirs. In narrower gaps those were 1.3%, 7% and 27%, the last mostly in a few cases. Cross-sections typically moved under twofold, but at worst by over 10⁵ (in Ge). By the later, fuller set of those repeats, about one in nine distances between the minima, and one in seven Huang–Rhys factors, moved by 10% or more. Searching 26 crossings in all coordinates changed their barriers by about 20% of their mean, and lowered 5 by over 0.1 eV. In a small cell, VASP's HSE06 repeated 172 sums of the two relaxation energies to 0.3% of their mean in the wider gaps, and to 0.5% in the narrower. In one more it ended in another electronic state, and was 55% higher. A barrier that rests on an extended curve is rough. Searching 47 defects again, with three times the random moves, found a state that was over 0.1 eV lower at 5 of their 154 stable charges (3%), all in oxides.", "definitions": "Q is the mass-weighted distance along the straight line from the higher charge's minimum (x = 0) to the lower's (x = 1). A charge's relaxation energy is its energy at the other's structure above its own minimum. Its phonon energy is from the cell's curvature along Q about that minimum, and its Huang–Rhys factor counts the phonons in its relaxation. A barrier on the curves is the least classical energy at which the two states meet, with the carrier at its band's edge. Tunnelling or a crossing off the line can make a real activation energy far lower, and a repulsive centre's field adds to it. Marcus's is (released − λ)²/4λ, for the mean relaxation energy λ, where the two are within twofold. A capture is inverted if it releases more than the final charge's relaxation energy. Light's energies are vertical ones, between the level and that band's edge. They're given where they lie in the gap and both charges keep the carrier on the defect, and don't show that it glows. A width is at half height, for a Gaussian. It takes one vibration along the line for all those in the cell, and so is narrower than they would give wherever soft and stiff ones both take part. A cross-section is for direct capture by many phonons alone, into one final structure, and is the coefficient over √(3kT/m), with the density-of-states mass. It leaves out capture through excited or hydrogen-like states, other vibrations, Auger capture and light, so a real one can be far larger. The carrier is taken to be in its band, though many oxides trap holes by themselves. A host's atom between the sites, with an empty site beside it, has sometimes just swung aside by about 1 Å, with its bonds whole. A small v is a vacancy.", "notes_with_values_in_HSE06_unless_they_name_another_method": ["Some of these results are doubtful; see the notes after them."], "band_gap_eV": {"HSE06": 1.35, "DD-r²SCAN": 1.48, "HISS": 1.73, "r²SCAN": 1.03}, "level_above_valence_band_eV": {"HSE06": 0.24, "DD-r²SCAN": 0.33, "HISS": 0.28, "r²SCAN": 0.23}, "distance_between_the_minima_u½Å": {"HSE06": 1.99, "DD-r²SCAN": 1.87, "HISS": 2.12, "r²SCAN": 1.58}, "longest_move_of_an_atom_Å": {"HSE06": 0.08, "DD-r²SCAN": 0.07, "HISS": 0.09, "r²SCAN": 0.06}, "part_of_each_relaxation_energy_from_ions_beyond_the_cell_eV": 0.03, "states": [{"charge": 0, "net_spin_μB": 2, "structure_in_HSE06": "One Cu lies on a 4-fold site of In, with 4 P at 2.32 to 2.37 Å.", "relaxation_energy_eV": {"HSE06": 0.09, "DD-r²SCAN": 0.08, "HISS": 0.12, "r²SCAN": 0.06}, "phonon_energy_meV": {"HSE06": 12, "DD-r²SCAN": 12, "HISS": 14, "r²SCAN": 11}, "Huang_Rhys_factor": {"HSE06": 5.8, "DD-r²SCAN": 5.4, "HISS": 7.5, "r²SCAN": 3.9}}, {"charge": -1, "net_spin_μB": 1, "structure_in_HSE06": "One Cu lies on a 4-fold site of In, with 4 P at 2.35 to 2.37 Å.", "relaxation_energy_eV": {"HSE06": 0.1, "DD-r²SCAN": 0.1, "HISS": 0.14, "r²SCAN": 0.07}, "phonon_energy_meV": {"HSE06": 13, "DD-r²SCAN": 13, "HISS": 15, "r²SCAN": 12}, "Huang_Rhys_factor": {"HSE06": 6.7, "DD-r²SCAN": 6.0, "HISS": 8.4, "r²SCAN": 4.3}}], "electron_capture": {"reaction": "Cu_In(0) + e⁻ → Cu_In(-1)", "centre": "neutral", "energy_released_eV": {"HSE06": 1.11, "DD-r²SCAN": 1.15, "HISS": 1.45, "r²SCAN": 0.8}, "barrier_rests_on_an_extended_curve_in": "HSE06, DD-r²SCAN, HISS and r²SCAN", "barrier_on_the_curves_eV": {"HSE06": 2.25, "DD-r²SCAN": "over 2.5", "HISS": "over 2.5", "r²SCAN": 1.71}, "Marcus's_barrier_eV": {"HSE06": "over 2.5", "DD-r²SCAN": "over 2.5", "HISS": "over 2.5", "r²SCAN": 1.99}, "emitted_light_eV": {"HSE06": 1.01, "DD-r²SCAN": 1.05, "HISS": 1.31, "r²SCAN": 0.73}, "its_width_at_0_K_eV": {"HSE06": 0.11, "DD-r²SCAN": 0.11, "HISS": 0.13, "r²SCAN": 0.1}, "absorbed_light_that_frees_the_carrier_eV": {"HSE06": 1.2, "DD-r²SCAN": 1.23, "HISS": 1.57, "r²SCAN": 0.87}, "doubts_on_the_cross_section": "In HSE06 the capture releases over three times its relaxation energy, where one vibration gives far too little, and other routes usually take over. The coupling along the line is very weak, as it is where symmetry forbids it, so other vibrations, or a band just past the edge, may carry the capture.", "direct_multiphonon_cross_section_at_300_K_cm²": {"HSE06": "under 1e-24", "DD-r²SCAN": "under 1e-24", "HISS": "under 1e-24", "r²SCAN": "under 1e-24"}, "in_HSE06": {"coupling_eV_per_u½Å": 0.0001, "coupling_taken_at": "Cu_In(-1)", "Sommerfeld_factor_at_300_K": 1.0}}, "hole_capture": {"reaction": "Cu_In(-1) + h⁺ → Cu_In(0)", "centre": "attractive", "energy_released_eV": {"HSE06": 0.24, "DD-r²SCAN": 0.33, "HISS": 0.28, "r²SCAN": 0.23}, "barrier_rests_on_an_extended_curve_in": "HSE06, DD-r²SCAN, HISS and r²SCAN", "barrier_on_the_curves_eV": {"HSE06": 0.08, "DD-r²SCAN": 0.22, "HISS": 0.07, "r²SCAN": 0.12}, "Marcus's_barrier_eV": {"HSE06": 0.05, "DD-r²SCAN": 0.16, "HISS": 0.04, "r²SCAN": 0.1}, "emitted_light_eV": {"HSE06": 0.15, "DD-r²SCAN": 0.25, "HISS": 0.16, "r²SCAN": 0.16}, "its_width_at_0_K_eV": {"HSE06": 0.1, "DD-r²SCAN": 0.1, "HISS": 0.11, "r²SCAN": 0.09}, "absorbed_light_that_frees_the_carrier_eV": {"HSE06": 0.34, "DD-r²SCAN": 0.43, "HISS": 0.42, "r²SCAN": 0.3}, "doubts_on_the_cross_section": "The coupling is that of one of several orbitals of nearly the same energy, so the carrier's own may differ.", "direct_multiphonon_cross_section_at_300_K_cm²": {"HSE06": 4.9e-14, "DD-r²SCAN": 1.8e-15, "HISS": 5.9e-14, "r²SCAN": 1.7e-14}, "its_range_among_the_hybrids_in_decades": 1.5, "in_HSE06": {"coupling_eV_per_u½Å": 0.021, "coupling_taken_at": "Cu_In(0)", "Sommerfeld_factor_at_300_K": 5.4, "coefficient_at_300_K_cm³_per_s": 7e-07, "cross_section_cm²": {"150 K": 3.6e-14, "450 K": 5.9e-14}, "its_activation_energy_near_300_K_eV": 0.01}}, "agreement_between_methods": {"the_level_lies": {"in the gap's lower half": "HSE06, DD-r²SCAN, HISS and r²SCAN"}, "the_lower_barrier_on_the_curves_is": {"the hole's": "HSE06, DD-r²SCAN, HISS and r²SCAN"}, "the_electron's_capture_is": {"inverted": "HSE06, DD-r²SCAN, HISS and r²SCAN"}, "the_hole's_capture_is": {"inverted": "HSE06, DD-r²SCAN, HISS and r²SCAN"}, "range_of_λ_among_the_hybrids_as_percent_of_its_mean": 39}, "atoms_in_HSE06": {"orbital_that_takes_the_carrier": "By Löwdin's projections at x = 0.5 and one k-point, which can make like atoms differ, it has 17% on P4 (mostly p), 16% on P3 (mostly p) and 13% on Cu1 (mostly d), and 17% on the half of the atoms that is furthest from the defect.", "bonds_and_near_distances_that_change_most_Å_from_0_to_-1": ["P1–Cu1 2.325 → 2.373", "In3–P4 2.580 → 2.532", "In1–P3 2.580 → 2.532", "In2–P4 2.580 → 2.562", "P6–In5 2.570 → 2.553", "P5–In4 2.570 → 2.554"], "columns": "atom | place at x = 0, in Å from the defect's middle | move to x = 1, in Å | moments at x = 0 and 1, in μB | Bader charges likewise", "nearest_atoms": ["Cu1 | 0.00 0.00 0.00 | 0.02 -0.03 0.06 | 0.37 0.33 | 0.36 0.39", "P1 | -1.34 1.34 -1.34 | 0.01 0.00 0.01 | 0.06 0.02 | -0.90 -0.91", "P2 | 1.41 -1.41 -1.28 | 0.00 0.01 0.01 | 0.23 0.19 | -0.81 -0.81", "P3 | 1.41 1.28 1.41 | 0.04 0.04 -0.05 | 0.23 0.07 | -0.81 -0.88", "P4 | -1.29 -1.41 1.41 | -0.04 -0.04 -0.05 | 0.23 0.07 | -0.81 -0.88", "In1 | 2.92 2.86 0.04 | 0.03 0.04 0.03 | 0.02 0.00 | 0.97 0.97", "In2 | -2.86 -0.04 2.92 | 0.01 -0.04 -0.03 | 0.02 0.02 | 0.97 0.97", "In3 | -2.86 -2.92 0.04 | -0.04 -0.03 0.03 | 0.02 0.00 | 0.97 0.97", "P5 | 4.43 4.36 1.50 | 0.03 0.03 0.01 | 0.03 0.00 | -0.97 -0.99", "P6 | -4.36 -4.43 1.50 | -0.03 -0.03 0.01 | 0.03 0.00 | -0.97 -0.99", "In4 | 5.92 5.85 0.03 | 0.01 0.02 0.00 | 0.00 0.00 | 0.98 0.98", "In5 | -5.85 -5.92 0.03 | -0.02 -0.02 0.00 | 0.00 0.00 | 0.98 0.98"]}, "curves_in_HSE06": {"columns": "x | Q in u½Å | the cell's energy in eV above its own minimum, of Cu_In(0) | of Cu_In(-1). Brackets mark a point that the curve leaves out, as one charge's electrons are changing their state there or before it, and a dash one that wasn't obtained.", "points": ["-6.23 | -12.42 | 2.588 | –", "-4.52 | -9.01 | 1.390 | –", "-2.95 | -5.88 | 0.599 | –", "-1.47 | -2.94 | 0.148 | (0.286)", "0.00 | 0.00 | 0.000 | 0.077", "0.25 | 0.50 | 0.004 | 0.043", "0.50 | 1.00 | 0.016 | 0.019", "0.75 | 1.49 | 0.035 | 0.005", "1.00 | 1.99 | 0.061 | 0.000", "2.35 | 4.68 | (0.297) | 0.142", "3.76 | 7.49 | (0.783) | 0.605", "5.18 | 10.32 | – | 1.403", "6.66 | 13.28 | – | 2.598"]}, "host_crystal": {"primitive_cell_Å": ["2.9534 -2.9534 0.0000", "-2.9534 0.0000 -2.9533", "2.9534 2.9534 0.0000"], "supercell_matrix": [[-3, -6, -3], [-3, 0, 3], [-3, 0, -3]], "nearest_image_Å": 17.7, "means_over_directions_in_r²SCAN": {"optical_permittivity": 9.74, "static_permittivity": 12.7, "mean_longitudinal_optical_phonon_meV": 42}, "masses_of_one_band_and_valley_in_HSE06": {"electron": {"density_of_states": 0.081, "harmonic_mean": 0.081}, "hole": {"density_of_states": 0.68, "harmonic_mean": 0.17}}}, "notes_on_the_results": {"notes_with_values_in_HSE06_unless_they_name_another_method": ["In this host bonds that should be equal can come out slightly unequal. "]}, "run_times": ["HSE06 relaxation and search for lower electronic states in our DFT code, 3 runs (216 atoms): 58 to 104 s each on one H100.", "HSE06 in our DFT code: both charges' relaxations, the points of both curves, and the searches for lower electronic states (216 atoms): 636 s on one H100.", "HSE06 relaxation of the perfect supercell, and band edges in the primitive cell, in our DFT code (216 atoms): 14 s on one H100.", "HSE06 electron–phonon couplings with the band edges in our DFT code (216 atoms): 442 s on one H100.", "DD-r²SCAN in our DFT code: both charges' relaxations, the points of both curves, and the searches for lower electronic states (216 atoms): 866 s on one H100.", "DD-r²SCAN relaxation of the perfect supercell, and band edges in the primitive cell, in our DFT code (216 atoms): 17 s on one H100.", "HISS in our DFT code: both charges' relaxations, the points of both curves, and the searches for lower electronic states (216 atoms): 692 s on one H100.", "HISS relaxation of the perfect supercell, and band edges in the primitive cell, in our DFT code (216 atoms): 27 s on one H100.", "r²SCAN in our DFT code: both charges' relaxations, the points of both curves, and the searches for lower electronic states (216 atoms): 4,390 s on 32 vCPUs (AMD EPYC 9755).", "r²SCAN relaxation of the perfect supercell, and band edges in the primitive cell, in our DFT code (216 atoms): 38 s on 32 vCPUs (AMD EPYC)."]}